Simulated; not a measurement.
{"formula": "SrAg2SiSe4", "space_group": "I222", "property": "orbital make-up of the electronic states", "method": {"name": "r²SCAN+rVV10, with Löwdin's projections of the states", "program": "our DFT code", "known_error": "In our tests on 61 crystals, our DFT code and VASP agreed within 0.05 eV on a centre and 1 point on a share nine times in ten, but another choice of orbitals often changes a share by 10 to 60% of itself, and typically moves a centre by 0.1 eV, or by 0.3 for an early metal's d and 0.7 for a metal's p."}, "notes": ["Our DFT code projects the states on free atoms' orbitals, made orthogonal by Löwdin's method, and our own script averages over energy, so counts and shares are approximate.", "A shell's centre is the mean energy of the middle 80% of its filled states, over all its element's atoms, and its marks are the means around their 10% and 90% points. Its count includes its share of the bonds, so a formally empty shell has one too.", "Energies are from the valence-band top, and states are counted down to −12 eV, or −17 for Si 3p and Se 4p. A shell may have gaps between its marks, so its centre is a mean and needn't be a level. Weight in a distant band can pull a mark far out, and the centre too.", "The shares of the highest filled and the lowest empty state are means over any states that are degenerate with them. Those within 0.3 eV can differ, since a flatter band nearby can outweigh that state.", "The empty d shell of Sr is projected on for the shares, and not for the counts.", "The d shell of Sr is wide enough to take in part of the neighbours' states, so its weight in the filled states can be too high.", "These states are calculated without spin–orbit coupling, which would split Se 4p.", "The remaining notes are on the crystal's structure and ground state.", "r²SCAN+rVV10 puts Cu's and Ag's filled d levels too high, so such a compound's gap is typically 0.6 to 1.1 eV too narrow, and can close."], "caution": "Some of these results are doubtful; see the notes after them.", "values": {"filled_shells": {"Ag 4d": {"electrons_per_atom": 9.8, "centre_eV": -4.66, "lower_mark_eV": -5.7, "upper_mark_eV": -3.1}, "Si 3p": {"electrons_per_atom": 2.3, "centre_eV": null, "lower_mark_eV": null, "upper_mark_eV": -3.6}, "Se 4p": {"electrons_per_atom": 4.8, "centre_eV": -3.94, "lower_mark_eV": -6.6, "upper_mark_eV": -1.9}}, "shares_within_0.3_eV_of_the_valence_band_top_percent": {"Se 4p": 71, "Ag 4d": 24, "Si 3p": 1, "the rest": 3}, "shares_within_0.3_eV_of_the_conduction_band_bottom_percent": {"Se 4p": 17, "Ag 4d": 5, "Sr 4d": 2, "the rest": 75}, "shares_of_the_highest_filled_state_percent": {"Se 4p": 74, "Ag 4d": 24, "the rest": 2}, "shares_of_the_lowest_empty_state_percent": {"Se 4p": 12, "Ag 4d": 6, "Sr 4d": 2, "the rest": 81}}, "structure": {"cell": {"a": 7.057, "b": 7.105, "c": 7.842}, "sites": [["Ag", "4i", 0, 0, 0.3091], ["Sr", "2b", 0.5, 0, 0], ["Si", "2d", 0, 0.5, 0], ["Se", "8k", 0.1868, 0.3097, 0.1624]], "relaxed_in": "r²SCAN+rVV10", "starting_structure": "a calculated one, made by putting other elements into a structure from the Materials Project or the Crystallography Open Database and relaxing it with the learned potential PET-OMat"}, "ground_state": {"method": "r²SCAN+rVV10", "program": "our DFT code", "energy_above_hull_meV_per_atom": 0, "magnetic_order": "none"}, "notes_on_the_results": {"notes": ["Part of Si 3p lies far down, among the s bands, which pull its lower mark down to −14.2 eV, and can pull its centre too, which comes out at −7.57 eV, so neither is given as a value.", "The rest of the states lies in shells that aren't named, such as most elements' outer s, or in no orbital, as between the atoms. At the conduction-band bottom it is so large that the named shells are a poor description. Most metals' empty p shells aren't projected on, so their neighbours' counts and shares take in part of that weight."]}, "run_times": {"this_property": ["Our DFT code, r²SCAN+rVV10 single point with density of states, 2 runs (8 atoms, 6×6×6 k-mesh, 11×11×11 k-mesh for the density of states): 31 to 32 s each on 16 vCPUs (AMD EPYC).", "Of these, the runs added for the analysis of the shells (methods run: r²SCAN+rVV10) used 8.5 vCPU-minutes.", "Of these, the runs added for the analysis of the band edges (methods run: r²SCAN+rVV10) used 8.3 vCPU-minutes.", "A calculation may also rest on runs that weren't added for it."]}}